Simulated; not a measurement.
{"formula": "PrAs", "space_group": "Fm-3m", "property": "relaxed structure and ground state", "method": {"name": "PBEsol", "program": "VASP 6.6.1", "in_general": "The crystal is relaxed with density functional theory in VASP, a plane-wave PAW code, using PBEsol, a GGA functional, with spin. DFT starts from a learned potential's guess (PET-MAD or PET-OMat) where that lies near the starting structure, and from the starting structure too where the guess goes far. A few collinear magnetic orders are tried wherever a moment survives, and the relaxation keeps the starting symmetry unless such an order lowers it. All this is at 0 K, for perfectly ordered crystals, without zero-point energy, spin–orbit coupling, a Hubbard U or long-range dispersion forces. VASP gives the energies, forces and stresses, and our own optimiser moves the atoms and the cell, with the stress corrected for the finite cutoff.", "caveats": ["Holding 4f in the core can leave false steps in formation energy against La and Lu, which keep it in the valence. We haven't measured them in PBEsol. A frozen 4f shell overstates the lanthanides' contraction. In our r²SCAN tests against measured cells, insulators' volumes were typically 2% too large with Pr or Nd and 1 to 2% too small with Dy to Tm, against 0.5% too large with Y, La or Lu.", "Our PAW files hold the 4f electrons of Pr in the core, as those of a trivalent ion, so its 4f moments and levels are left out unless a method treats that shell by name."]}, "notes": ["Pr is calculated as trivalent, with its 4f electrons held in the core, so their moment and levels are left out.", "Holding 4f in the core can leave false steps in formation energy against La and Lu, which keep it in the valence. We haven't measured them in PBEsol. A frozen 4f shell overstates the lanthanides' contraction. In our r²SCAN tests against measured cells, insulators' volumes were typically 2% too large with Pr or Nd and 1 to 2% too small with Dy to Tm, against 0.5% too large with Y, La or Lu."], "values": {"volume_Å3_per_atom": 27.02, "density_g_per_cm3": 6.63, "formation_energy_eV_per_atom": -1.507, "band_gap_eV": 0.0, "magnetic_order_without_4f_moments": "none"}, "structure": {"cell": {"a": 6.002}, "sites": [["Pr", "4a", 0, 0, 0], ["As", "4b", 0.5, 0.5, 0.5]], "relaxed_in": "PBEsol", "starting_structure": "a measured one from the Crystallography Open Database", "before_relaxation": {"space_group": "Fm-3m", "cell": {"a": 5.997}, "sites": [["Pr", "4a", 0, 0, 0], ["As", "4b", 0.5, 0.5, 0.5]]}}, "measured": ["Measured at an unlisted temperature: a = 5.997 Å (Wyckoff, Crystal Structures, volume 1, 1963; COD 9008698). The relaxed volume is 0.2% larger."], "notes_on_the_results": {"notes": ["Relaxed PrAs: space group Fm-3m, 2 atoms in the primitive cell, 27.02 Å³ per atom, 6.63 g/cm³", "Neighbours: Pr has 6 As at 3.00 Å [PrAs₆ octahedron]. As has 6 Pr at 3.00 Å.", "Formation energy: −1.507 eV per atom, from double hcp Pr (space group P6_3/mmc) and grey As (space group R-3m).", "Magnetism: no moments. No lower state came from starting with parallel spins. Pr's 4f moment is left out, since its 4f electrons are held in the core.", "Band gap (PBEsol): none, so it is a metal. Its electrons could fill whole bands, but these overlap the next by at least 0.77 eV. The density of states at the Fermi level, averaged over about 0.1 eV, is 0.13 per eV per atom."]}, "run_times": {"this_calculation": ["VASP, PBEsol single point, 3 runs (2 atoms, light settings): from 6 s (9×9×9 k-mesh) to 10 s (9×9×9 k-mesh, spin-polarised) on 16 vCPUs (AMD EPYC), summing to 24 s.", "The learned potential PET-OMat, finite-difference Hessian to precondition DFT's relaxation, 2 runs (2 atoms): 11 to 13 s each on 4 vCPUs (AMD EPYC).", "VASP, PBEsol relaxation, 2 runs (2 atoms, 3 steps): 19 s (1,024 k-points) and 28 s (2,000 k-points) on 16 vCPUs (AMD EPYC).", "VASP, PBEsol single point with band energies (2 atoms, 9×9×9 k-mesh, bands at 83 k-points): 11 s on 16 vCPUs (AMD EPYC).", "Together these used 23 vCPU-minutes."]}}